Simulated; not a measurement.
{"material": "amorphous SiO₂/largely crystalline HfO₂ with an oxide layer of Tm", "family": "dipole layers between amorphous silica and largely crystalline hafnia", "design": {"dopant": "Tm", "codopant": null, "share": 50}, "added_cations_1e14_per_cm2": {"Tm": 7.26}, "method": "Learned potentials made this structure. NEP89 quenched the two films, and PET-MAD relaxed them, and then, with every mass set to 25 u, melted the middle of the stack at 5000 K, held it at 3200 K for 4.5 ps, cooled it to 1400 K in 9 ps and then to 100 K, and relaxed it. r²SCAN in our DFT code at 500 eV (PAW, Γ point, dipole correction) then relaxed it for up to 12 steps, towards 0.12 eV/Å. Atoms tagged 0 stayed where the potentials put them, and those tagged 2 moved as one body. The undoped stacks' and crystalline oxides' values were calculated beforehand in our DFT code, with the same PAW files. A threshold shift is the vacuum step of a blank, which is the same stack with a layer of HfO₂, less this stack's. The learned potential is poor for open 4f shells, so it melted Lu in place of Tm, and only the DFT relaxation tells the two apart. There Tm is trivalent, with its 4f electrons held in the core, so their levels are left out of the gap.", "check_against_measurements": "This method missed its check: for six elements, differences between mean shifts were 0.32 V off, where 0.25 was allowed and predicting no change gives 0.44. That supports a large change's direction, and not its size. The other quantities are unchecked. No measured shift was compared for Tm.", "limits": "There is no silicon channel, gate metal or fixed charge, and the layer was put at the interface by hand. The potentials have no explicit long-range electrostatics. PET-MAD's energies favour large dipoles more than r²SCAN's do, so it probably exaggerates differences between layers. The slab's free faces can set its gap. The melt's height is fixed by an assumed volume for each oxide, which the added thickness mostly repeats.", "note": "This is one small glass. Its step scatters from glass to glass by 0.6 to 1.2 V, depending on the layer, so only the mean of many is a prediction. A state's shares are as our DFT code divides it among the atoms, and another division would give other shares.", "caution": "Some of these results are doubtful; see the notes after them.", "zero_of_the_shifts": "The blank only adds HfO₂ to HfO₂, which should shift nothing, yet its vacuum step lies 0.26 ± 0.05 V from that of the stack with no layer, for an unknown cause. So the zero of these shifts is unsure by about that much, and those from the blank were mostly more negative than the measured ones.", "threshold_shift_of_all_cells_V": {"mean": -0.266, "standard_error": 0.083, "cells": 126, "mean_from_the_stack_with_no_layer": -0.01}, "r2SCAN": {"vacuum_step_hafnia_less_silica_eV": -1.501, "slab_gap_eV": 4.219, "highest_filled_state_shares": {"Si": 0.0, "O": 0.96, "Hf": 0.04, "Tm": 0.0}, "lowest_empty_state_shares": {"Si": 0.03, "O": 0.55, "Hf": 0.24, "Tm": 0.18}, "threshold_shift_V": -0.432, "largest_force_left_eV_per_angstrom": 0.084, "dopants": {"Tm": {"effective_coordination_number": 4.85, "oxygen_bond_angstrom": 2.19, "share_of_its_oxygens_on_Si": 0.56, "share_of_its_oxygens_on_Hf": 0.53}}, "Si_O_Si_bridges": 37, "oxygens_on_one_Si": 22, "O_O_bonds": 0}, "structure_from_the_learned_potentials": {"cell_angstrom": [10.5, 10.5, 29.0], "elements": "Si O O O O Si Si O O O Si O Si O O Si Si O Si Si O O O O O O O Si O O Si O O O O O O O Si O Si Si O O Si O Si O O O O Si O O O O Si O O O Si O O Si O O Si O O Si Si Si O Hf Hf O O O O O O O O Hf O Hf O O O O O Hf O Hf O Hf O O O O O Hf Hf O O Hf Hf O O O O O Hf Hf O O O O Hf Hf O O O O Hf Hf O O O O Hf Hf O O Hf Hf O Hf Hf O O O Hf O O Tm Tm Tm O O O O O O O O Tm O Tm Tm Tm Tm O O", "tags": "00000101101101110010101010110010110000110110010101101101111000011010010022122212111111222121212112212111221211122211112212211211122222211221221111111111111111111111", "positions_angstrom": [[2.89, 8.423, 5.71], [7.888, 6.806, 6.058], [8.286, 2.009, 7.036], [9.665, 8.575, 5.562], [4.387, 8.602, 5.134], [8.982, 2.738, 11.547], [6.776, 9.222, 8.591], [4.159, 3.519, 9.765], [10.466, 2.314, 11.038], [8.072, 8.752, 7.727], [5.54, 1.127, 15.827], [8.487, 3.736, 10.342], [1.938, 3.24, 6.777], [7.174, 0.078, 9.373], [5.643, 6.234, 16.48], [8.651, 5.296, 9.844], [1.843, 8.073, 8.251], [3.144, 2.26, 6.297], [5.81, 6.778, 13.836], [1.388, 6.0, 6.252], [5.957, 2.07, 10.51], [4.971, 0.527, 5.545], [0.958, 7.946, 12.069], [1.742, 9.541, 5.352], [7.19, 5.9, 10.304], [8.966, 5.626, 8.246], [9.804, 5.949, 10.704], [2.157, 10.353, 13.866], [0.643, 9.047, 7.71], [0.4, 2.81, 6.473], [0.518, 1.161, 10.041], [2.182, 4.626, 6.014], [4.624, 6.451, 10.748], [8.159, 1.326, 11.537], [7.006, 9.18, 5.3], [5.868, 2.868, 5.989], [1.496, 6.551, 7.783], [10.315, 5.756, 5.954], [0.054, 9.319, 12.104], [6.223, 8.227, 9.718], [8.16, 8.385, 6.133], [6.834, 0.729, 10.825], [4.414, 7.503, 14.417], [10.125, 0.452, 6.082], [8.85, 5.644, 6.623], [2.116, 1.618, 10.015], [0.329, 9.528, 6.172], [2.25, 8.209, 9.751], [4.987, 1.571, 8.048], [6.114, 10.237, 11.817], [8.976, 3.268, 13.06], [9.874, 1.693, 7.054], [0.319, 10.214, 10.73], [6.25, 7.51, 12.338], [2.157, 7.042, 5.274], [6.929, 7.584, 14.712], [6.141, 7.008, 10.738], [2.156, 4.202, 11.066], [9.014, 9.028, 12.379], [5.635, 9.435, 7.464], [4.702, 1.822, 6.456], [6.578, 3.609, 8.35], [3.113, 8.473, 7.327], [0.294, 7.548, 17.5], [6.172, 10.398, 14.944], [1.97, 3.516, 8.362], [2.505, 3.194, 9.832], [10.328, 1.296, 8.539], [8.047, 4.34, 6.159], [5.457, 2.695, 9.128], [7.188, 3.207, 6.881], [5.518, 9.542, 5.851], [3.58, 2.117, 22.038], [0.079, 0.647, 23.431], [0.375, 5.113, 19.758], [7.075, 2.117, 22.042], [5.324, 4.604, 23.808], [5.33, 7.046, 23.859], [5.296, 8.467, 20.192], [5.331, 9.854, 23.804], [3.619, 8.403, 17.808], [2.368, 9.602, 15.346], [6.902, 4.287, 17.92], [0.252, 9.811, 19.766], [8.568, 4.789, 15.852], [7.088, 9.07, 19.408], [0.076, 4.645, 21.851], [0.074, 7.368, 22.046], [0.084, 9.896, 21.847], [5.561, 5.23, 13.509], [1.832, 9.851, 23.802], [3.579, 7.519, 19.629], [3.576, 4.646, 21.852], [3.613, 4.212, 19.588], [0.077, 2.12, 22.045], [7.527, 6.42, 17.092], [1.861, 1.546, 16.777], [3.577, 7.366, 22.048], [8.825, 4.604, 23.806], [8.957, 8.869, 20.141], [7.082, 7.364, 22.039], [0.004, 5.207, 16.014], [2.594, 6.54, 14.783], [10.497, 6.865, 18.93], [1.831, 1.793, 23.854], [3.58, 0.647, 23.429], [6.828, 4.944, 19.813], [8.823, 7.049, 23.866], [1.878, 8.548, 20.232], [0.501, 3.442, 15.214], [7.606, 6.607, 19.077], [3.583, 9.891, 21.847], [7.078, 5.898, 23.435], [8.826, 3.234, 22.333], [6.784, 2.121, 16.304], [4.857, 5.859, 19.509], [2.287, 5.84, 19.704], [3.662, 3.676, 17.703], [7.076, 0.649, 23.433], [8.827, 8.484, 22.33], [3.164, 9.695, 12.825], [1.825, 4.601, 23.807], [8.831, 9.857, 23.798], [5.39, 3.409, 20.207], [2.452, 2.767, 15.364], [1.827, 8.482, 22.33], [6.98, 0.392, 18.914], [8.72, 3.822, 20.014], [1.643, 3.332, 20.021], [5.325, 1.798, 23.861], [5.326, 3.237, 22.333], [5.33, 8.482, 22.332], [1.821, 7.043, 23.86], [7.078, 9.894, 21.85], [0.072, 5.897, 23.436], [2.604, 10.141, 17.301], [9.855, 1.103, 19.418], [1.828, 3.235, 22.331], [3.574, 5.896, 23.438], [6.993, 8.432, 17.456], [8.825, 1.797, 23.86], [7.078, 4.642, 21.851], [0.672, 2.174, 18.358], [1.475, 6.761, 16.631], [0.637, 9.109, 17.72], [4.162, 4.777, 11.858], [5.26, 4.127, 16.436], [0.747, 5.78, 12.097], [9.5, 7.096, 16.601], [2.844, 6.21, 12.733], [0.601, 10.167, 13.4], [9.534, 2.1, 17.086], [4.534, 2.316, 15.274], [3.156, 4.747, 15.206], [0.701, 5.992, 14.256], [1.821, 0.508, 18.994], [8.818, 2.793, 15.165], [0.394, 4.302, 17.909], [5.337, 8.602, 16.202], [7.94, 2.156, 18.485], [7.228, 9.33, 13.287], [3.112, 8.101, 11.558], [4.582, 0.231, 16.861], [2.338, 1.471, 13.954]]}, "structure_after_r2SCAN": {"cell_angstrom": [10.5, 10.5, 29.0], "elements": "Si O O O O Si Si O O O Si O Si O O Si Si O Si Si O O O O O O O Si O O Si O O O O O O O Si O Si Si O O Si O Si O O O O Si O O O O Si O O O Si O O Si O O Si O O Si Si Si O Hf Hf O O O O O O O O Hf O Hf O O O O O Hf O Hf O Hf O O O O O Hf Hf O O Hf Hf O O O O O Hf Hf O O O O Hf Hf O O O O Hf Hf O O O O Hf Hf O O Hf Hf O Hf Hf O O O Hf O O Tm Tm Tm O O O O O O O O Tm O Tm Tm Tm Tm O O", "tags": "00000101101101110010101010110010110000110110010101101101111000011010010022122212111111222121212112212111221211122211112212211211122222211221221111111111111111111111", "positions_angstrom": [[2.89, 8.423, 5.71], [7.888, 6.806, 6.058], [8.286, 2.009, 7.036], [9.665, 8.575, 5.562], [4.387, 8.602, 5.134], [9.072, 2.704, 11.462], [6.776, 9.222, 8.591], [4.193, 3.518, 9.736], [10.557, 2.236, 11.032], [8.072, 8.752, 7.727], [5.769, 1.202, 15.633], [8.61, 3.674, 10.23], [1.938, 3.24, 6.777], [7.174, 0.097, 9.329], [5.859, 6.308, 16.262], [8.737, 5.256, 9.821], [1.843, 8.073, 8.251], [3.144, 2.26, 6.297], [6.006, 6.78, 13.767], [1.388, 6.0, 6.252], [5.987, 2.081, 10.507], [4.971, 0.527, 5.545], [1.181, 7.988, 12.054], [1.742, 9.541, 5.352], [7.281, 5.82, 10.303], [8.966, 5.626, 8.246], [9.884, 5.927, 10.67], [2.324, 10.477, 13.67], [0.643, 9.047, 7.71], [0.4, 2.81, 6.473], [0.603, 1.129, 9.985], [2.182, 4.626, 6.014], [4.741, 6.342, 10.674], [8.209, 1.308, 11.488], [7.006, 9.18, 5.3], [5.868, 2.868, 5.989], [1.496, 6.551, 7.783], [10.315, 5.756, 5.954], [0.239, 9.323, 12.016], [6.266, 8.186, 9.696], [8.16, 8.385, 6.133], [6.868, 0.737, 10.788], [4.626, 7.581, 14.272], [10.125, 0.452, 6.082], [8.85, 5.644, 6.623], [2.194, 1.597, 9.952], [0.329, 9.528, 6.172], [2.301, 8.136, 9.738], [4.987, 1.571, 8.048], [6.172, 10.204, 11.749], [9.04, 3.29, 12.943], [9.874, 1.693, 7.054], [0.452, 10.157, 10.607], [6.37, 7.484, 12.247], [2.157, 7.042, 5.274], [7.183, 7.584, 14.569], [6.234, 6.934, 10.68], [2.236, 4.174, 11.06], [9.203, 8.993, 12.261], [5.635, 9.435, 7.464], [4.702, 1.822, 6.456], [6.578, 3.609, 8.35], [3.113, 8.473, 7.327], [0.576, 7.632, 17.293], [6.412, 10.461, 14.784], [1.97, 3.516, 8.362], [2.552, 3.181, 9.81], [10.328, 1.296, 8.539], [8.047, 4.34, 6.159], [5.475, 2.688, 9.117], [7.188, 3.207, 6.881], [5.518, 9.542, 5.851], [3.963, 2.212, 21.79], [0.462, 0.741, 23.184], [0.748, 5.218, 19.536], [7.458, 2.211, 21.795], [5.708, 4.698, 23.56], [5.714, 7.14, 23.611], [5.645, 8.539, 19.95], [5.714, 9.948, 23.557], [3.892, 8.494, 17.58], [2.593, 9.787, 15.158], [7.213, 4.42, 17.67], [0.572, 9.886, 19.541], [8.803, 4.892, 15.617], [7.437, 9.071, 19.167], [0.46, 4.739, 21.603], [0.457, 7.462, 21.798], [0.468, 9.99, 21.599], [5.747, 5.221, 13.494], [2.215, 9.945, 23.554], [3.923, 7.602, 19.396], [3.96, 4.74, 21.605], [3.987, 4.289, 19.349], [0.461, 2.214, 21.797], [7.773, 6.494, 16.824], [2.102, 1.662, 16.598], [3.961, 7.46, 21.801], [9.209, 4.699, 23.559], [9.308, 8.925, 19.918], [7.465, 7.458, 21.792], [0.237, 5.259, 15.846], [2.818, 6.588, 14.629], [10.831, 6.962, 18.736], [2.215, 1.887, 23.607], [3.964, 0.741, 23.182], [7.177, 5.06, 19.563], [9.207, 7.143, 23.618], [2.24, 8.637, 19.99], [0.711, 3.508, 15.01], [7.934, 6.722, 18.828], [3.967, 9.985, 21.6], [7.461, 5.992, 23.187], [9.209, 3.329, 22.086], [7.004, 2.205, 16.117], [5.215, 5.938, 19.282], [2.654, 5.922, 19.463], [4.012, 3.752, 17.474], [7.46, 0.743, 23.186], [9.21, 8.578, 22.083], [3.312, 9.805, 12.627], [2.208, 4.695, 23.559], [9.215, 9.952, 23.551], [5.777, 3.481, 19.954], [2.663, 2.836, 15.146], [2.21, 8.576, 22.083], [7.32, 0.385, 18.652], [9.083, 3.896, 19.785], [2.009, 3.423, 19.794], [5.709, 1.892, 23.613], [5.71, 3.331, 22.085], [5.714, 8.577, 22.084], [2.205, 7.137, 23.613], [7.461, 9.988, 21.602], [0.456, 5.991, 23.189], [2.858, 10.25, 17.107], [10.131, 1.163, 19.23], [2.212, 3.329, 22.083], [3.958, 5.99, 23.19], [7.253, 8.491, 17.212], [9.209, 1.891, 23.612], [7.462, 4.736, 21.604], [0.944, 2.27, 18.199], [1.75, 6.831, 16.443], [0.914, 9.199, 17.491], [4.282, 4.702, 11.859], [5.556, 4.192, 16.138], [0.914, 5.838, 11.984], [9.768, 7.176, 16.427], [3.039, 6.242, 12.608], [0.752, 10.257, 13.269], [9.78, 2.233, 16.948], [4.766, 2.355, 15.02], [3.381, 4.782, 14.983], [0.922, 6.058, 14.122], [2.104, 0.611, 18.802], [9.02, 2.842, 15.034], [0.72, 4.385, 17.706], [5.553, 8.695, 16.049], [8.203, 2.215, 18.36], [7.413, 9.327, 13.156], [3.348, 8.134, 11.457], [4.828, 0.335, 16.688], [2.508, 1.601, 13.694]]}, "notes_on_the_results": {"known_limit": "Where our DFT code holds a lanthanide's 4f shell in the core, it uses pslibrary's PAW files with an added f projector. That projector was set by agreement with VASP, so a repeat in VASP isn't wholly independent. "}, "run_times": ["melt and quench of 2 cells with the learned potential PET-MAD, 64 runs (164 atoms): 2,026 to 4,630 s each on 4 vCPUs (AMD EPYC, Intel Xeon).", "r²SCAN relaxation in our DFT code, 127 runs (164 atoms): 117 to 1,345 s each on 16 vCPUs (AMD EPYC, Intel Xeon).", "HSE06 single point in our DFT code, 4 runs (164 atoms): 503 to 930 s each on 16 vCPUs (AMD EPYC, Intel Xeon)."]}